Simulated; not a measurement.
{"formula": "Sr2ZnTeS5", "space_group": "Cmc2_1", "property": "second-order optical susceptibility", "method": {"name": "r²SCAN perturbation theory to third order, for the electrons at low frequency with the ions held", "program": "The DFT code, with our own scripts for the figures over directions", "known_error": "In our tests on CdTe, ZnGeP₂, GaAs and ZnO, whose gaps in r²SCAN are under 1.5 eV, the largest entries were 1.2, 1.2, 1.35 and 3.2 times those measured with infrared light (ZnO's by Zu et al., arXiv:2304.14532), and a smaller entry was far rougher."}, "notes": ["The response has local fields but no excitons, and keeps r²SCAN's own gap, which is about 0.9 eV on its k-mesh, though a mesh can miss the band edges.", "d is half of χ⁽²⁾, in Voigt's notation with x, y and z along a, b and c. Symmetry, and Kleinman's at low frequency, gives the entries that aren't listed, and all change sign in the inverted crystal.", "A powder's d is Kurtz and Perry's root mean square over orientations, which ignores phase matching. The largest d is a size, without its sign.", "The values leave out spin–orbit coupling."], "caution": "Some of these results are doubtful; see the notes after them.", "structure": {"cell": {"a": 3.979, "b": 17.471, "c": 12.392}, "sites": [["Sr", "4a", 0, 0.097, 0], ["Sr", "4a", 0, 0.1228, 0.3706], ["Zn", "4a", 0, 0.4418, 0.227], ["Te", "4a", 0, 0.2192, 0.6524], ["S", "4a", 0, 0.056, 0.6275], ["S", "4a", 0, 0.2717, 1.0027], ["S", "4a", 0, 0.3004, 0.2953], ["S", "4a", 0, 0.3601, 0.6782], ["S", "4a", 0, 0.499, 0.3913]], "relaxed_in": "r²SCAN", "starting_structure": "a calculated one from the Alexandria database"}, "values": {"powder_d_pm_per_V": 44.4, "largest_d_with_pump_and_harmonic_polarised_alike_pm_per_V": 76.7, "light_polarised_for_that_d": "at θ = 51° from z and φ = 0° from x", "d_pm_per_V": {"d31": -60.3, "d33": -31.8, "d32": -2.05}, "refractive_indices_for_light_polarised": {"along a": 3.181, "along b": 2.616, "along c": 2.638}, "miller_ratio_pm_per_V": 0.131}, "ground_state": {"method": "r²SCAN", "program": "dft", "energy_above_hull_meV_per_atom": 52, "magnetic_order": "none"}, "notes_on_the_results": {"notes": ["Miller's ratio is the powder's d over the cube of the mean linear susceptibility. The run bounds its own numerical error at 0.11 pm/V in an entry of d.", "A vibration at Γ is imaginary, at 137i cm⁻¹, so in r²SCAN the crystal would distort, unless zero-point motion or heat holds it. The values are for the structure as it stands.", "The remaining notes are on the crystal's structure and ground state.", "Without spin–orbit coupling, a narrow gap in r²SCAN of a compound of Sb, Te, Hg or Tl can be too wide as well as too narrow."]}, "run_times": {"this_property": ["r²SCAN DFPT Raman tensors and χ⁽²⁾ with their ground state (18 atoms, 24 k-points, 192-point k-mesh for the density and further k-points of its own for the field's response): 45 min on 16 vCPUs (Intel Xeon)."]}}